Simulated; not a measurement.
{"formula": "LaMnAlGe2", "space_group": "I-4m2", "property": "magnetic ground state among collinear orders", "method": {"name": "r²SCAN", "program": "dft", "known_error": "On metals of V to Ni other than oxides and halides in our tests, it told rightly whether a magnet has a net moment or is an antiferromagnet in 82 of 96, made strong magnets' net moments 14% too large on average, and gave moments to 13 of 22 that have no magnetic order. Its competing phases and elements may have used any of our builds. Put on one zero, their energies agreed within 0.13 meV per atom in nine of ten, but about one magnetic run in fifty ended in another state."}, "notes": ["The moments are spins alone, and a site's is that within a sphere whose radius is about 0.4 of its atom's shortest bond.", "Plain r²SCAN's moments in the antiferromagnetic metals that we tested were about right where the measured ones are large, but 1 to 2 μB too high where those are about 2 μB or less. Plain r²SCAN also gives moments, small or large, to many metals that have no magnetic order."], "caution": "Some of these results are doubtful; see the notes after them.", "structure": {"cell": {"a": 4.149, "c": 11.517}, "sites": [["La", "2a", 0, 0, 0], ["Mn", "2c", 0, 0.5, 0.25], ["Al", "2d", 0, 0.5, 0.75], ["Ge", "4e", 0, 0, 0.3835]], "relaxed_in": "r²SCAN", "starting_structure": "a calculated one from the Alexandria database"}, "values": {"magnetic_order": "antiferromagnetic", "kind_of_order_is_decided_in_this_method": true, "net_moment_μB_per_formula_unit": 0.0, "site_moments_μB": {"Mn": [3.7, -3.7], "Al": [0.03, -0.03]}, "list_of_orders": [{"order": "the ground state's order (spins opposed in none of the Mn–Mn pairs at 4.13 Å and all at 6.58 Å)", "energy_meV_per_magnetic_atom": -88}, {"order": "parallel spins", "energy_meV_per_magnetic_atom": 0}, {"order": "spins opposed in all of the Mn–Mn pairs at 4.13 Å and half at 6.58 Å", "energy_meV_per_magnetic_atom": 39}, {"order": "spins opposed in half of the Mn–Mn pairs at 4.13 Å and half at 6.58 Å", "energy_meV_per_magnetic_atom": 52}]}, "ground_state": {"method": "r²SCAN", "program": "dft", "energy_above_hull_meV_per_atom": 0}, "notes_on_the_results": {"notes": ["By their coarse meshes of k-points, the list's energies can be several meV off.", "Spins are parallel out to 5.87 Å, and opposed in all of the Mn–Mn pairs at 6.46 Å and in none at 8.30 Å. The spins form alternating (001) layers, 5.8 Å apart.", "This is the lowest state found from four collinear starts. The list's distances and energies, per Mn, are from rougher runs with fewer k-points, on the structure relaxed from parallel spins. With the two compared states relaxed and with the full k-points, this state lies 108 meV per Mn below parallel spins."]}}